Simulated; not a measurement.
{"formula": "Gd2H4Se", "space_group": "R-3m", "property": "electric field gradients and quadrupole couplings", "method": {"name": "r²SCAN", "program": "dft", "known_error": "In our tests on 74 crystals, none a known magnet or with a U, 83 quadrupole couplings lay typically 10% from the measured ones, but small ones can be far off, and in four salts with nearly degenerate d orbitals Fe's Mössbauer splittings were mostly 1.6 to 3 times too large."}, "notes": ["The gradients are for atoms at rest. Vzz is the tensor's principal value of largest size. A coupling is the size of eQVzz/h, for the isotope's tabulated quadrupole moment Q (Stone, IAEA, INDC(NDS)-0833, 2021). A site's number counts its element's sites in the structure's order.", "Spin–orbit coupling is left out, which can move the gradients at and beside Gd. In our tests it moved some heavy elements' by next to nothing, and Bi's in Bi₂Se₃ by over half.", "The gradient at Gd is less sure than the known error says: in our tests on three metals, Gd's was 0.4 to 1.6 times the measured one.", "The gradients are those of the magnetic state, whose order, uneven filling of the orbitals or slight distortion can give a site a gradient or an asymmetry that the structure's symmetry forbids. Where it makes a site's atoms differ, the largest is given. An NQR line leaves out the hyperfine field of that order, which would split it.", "Our tests had no ²H.", "The remaining notes are on the crystal's structure and ground state.", "The gap in r²SCAN is typically 20 to 30% too narrow, by our tests.", "r²SCAN can choose the wrong magnetic order, or give one to a crystal that really has none."], "structure": {"cell": {"a": 3.814, "c": 21.715}, "sites": [["Gd", "6c", 0, 0, 0.2415], ["H", "6c", 0, 0, 0.1373], ["H", "6c", 0, 0, 0.434], ["Se", "3a", 0, 0, 0]], "relaxed_in": "r²SCAN", "starting_structure": "a guess, made by putting other elements into another crystal's structure, and relaxing or resizing it with learned potentials"}, "values": {"sites": {"Gd": {"Vzz_1e21_V_per_m2": 6.92, "asymmetry": 0.02, "Vzz_axis": "along c (towards a neighbouring H)", "isotope": "155Gd", "quadrupole_coupling_size_MHz": 212, "highest_NQR_line_MHz": 106}, "H1": {"Vzz_1e21_V_per_m2": 0.184, "asymmetry": 0.0, "isotope": "2H", "quadrupole_coupling_size_MHz": 0.013, "highest_NQR_line_MHz": 0.01}, "H2": {"Vzz_1e21_V_per_m2": -0.49, "asymmetry": 0.0, "isotope": "2H", "quadrupole_coupling_size_MHz": 0.034, "highest_NQR_line_MHz": 0.026}, "Se": {"Vzz_1e21_V_per_m2": 3.71, "asymmetry": 0.01}}}, "ground_state": {"method": "r²SCAN", "program": "dft", "energy_above_hull_meV_per_atom": 0, "magnetic_order": "antiferromagnetic"}, "run_times": {"this_property": ["r²SCAN single point with electric field gradients (14 atoms, 200 k-points, spin-polarised): 14 s on 16 vCPUs (AMD EPYC)."]}}